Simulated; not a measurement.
{"formula": "K2HgNp3O12", "space_group": "C2/m", "property": "Mössbauer parameters", "of": {"nucleus": "237Np"}, "method": {"name": "r²SCAN", "program": "dft", "known_error": "In our tests its isomer shifts missed 6 measured ones by 6 mm/s on average, of a range of 92."}, "notes": ["The parameters are for atoms at rest. They are calculated with harder PAW data than usual. Velocities are for the γ ray of 59.54 keV. The coupling is eQVzz, for the ground level's tabulated quadrupole moment Q of +3886 mb (Stone, IAEA, INDC(NDS)-0833, 2021). A site's number counts its element's sites in the structure's order.", "The isomer shift is against NpAl₂, from the density at the nucleus by a straight line that is fitted to the measured shifts of 6 sites. So few sites, of which only one is in a metal, make the known error itself unsure. The one of Np(VI) was missed by 16 mm/s when it was left out of the fit. We haven't compared this nucleus's calculated couplings with measured ones.", "Spin–orbit coupling is left out, which can move the gradients at and beside Hg and Np. In our tests it moved some heavy elements' by next to nothing, and Bi's in Bi₂Se₃ by over half.", "The gradients are those of the magnetic state, whose order, uneven filling of the orbitals or slight distortion can give a site a gradient or an asymmetry that the structure's symmetry forbids.", "The remaining notes are on the crystal's structure and ground state.", "A partly filled 5f shell has several states in r²SCAN, and a calculation can end in one that is up to 0.1 eV per atom above the lowest, with another gap and another ranking of the magnetic orders. An order of the 5f electrons can distort a crystal far more here than it really does: in our tests it strained a cubic one by 3.5%.", "The ground state's moments on neptunium are the spins alone, without the orbital moments that spin–orbit coupling brings. The real moments on neptunium, and their order, may be quite different, or they may vanish.", "r²SCAN puts the filled 5f levels of neptunium too high and the empty ones too low, so the real gap may be much wider than r²SCAN's, as it was by 1.5 to 2 eV in our tests of three dioxides.", "With spin–orbit coupling a gap in r²SCAN is usually too narrow, so it needn't be nearer the real one than the gap without.", "r²SCAN can choose the wrong magnetic order, or give one to a crystal that really has none."], "caution": "The crystal's structure or ground state is in some doubt; see the notes after the results.", "values": {"sites": {"Np1": {"isomer_shift_mm_per_s": -62, "quadrupole_coupling_mm_per_s": null}, "Np2": {"isomer_shift_mm_per_s": -79, "quadrupole_coupling_mm_per_s": null}}, "mean_isomer_shift_mm_per_s": -73}, "structure": {"cell": {"a": 13.017, "b": 7.907, "c": 7.082, "beta": 118.42}, "sites": [["K", "4i", 0.3344, 0, 0.558], ["Hg", "2a", 0, 0, 0], ["Np", "2c", 0, 0, 0.5], ["Np", "4e", 0.25, 0.25, 0], ["O", "4i", 0.0847, 0, 0.3213], ["O", "4i", 0.2553, 0, 0.112], ["O", "8j", 0.1134, 0.1876, 0.6878], ["O", "8j", 0.1457, 0.304, 0.09]], "relaxed_in": "r²SCAN", "starting_structure": "a calculated one from the Alexandria database"}, "ground_state": {"method": "r²SCAN", "program": "dft", "energy_above_hull_meV_per_atom": 58, "magnetic_order": "ferromagnetic", "kind_of_order_is_decided_in_this_method": false}, "notes_on_the_results": {"notes": ["At Np1 the calculation gives a quadrupole coupling eQVzz of +39.48 mm/s, from Vzz = +20.2 at 64° to its shortest bond (to O) and η = 0.42, with Vzz in 10²¹ V/m².", "At Np2 the calculation gives a quadrupole coupling eQVzz of +232.59 mm/s, from Vzz = +119 towards a neighbouring O and η = 0.11, with Vzz in 10²¹ V/m².", "No quadrupole coupling is given as a value, since the f shell may be partly filled, and this calculation can't be relied on for which of its orbitals are filled.", "No hyperfine field is given, since at Np it usually comes mostly from the 5f electrons' orbital moment, which needs spin–orbit coupling.", "The remaining notes are on the crystal's structure and ground state.", "The crystal's relaxation moved far from the starting structure.", "The crystal's relaxation began in space group R-3m with 18 atoms in the primitive cell, and didn't keep that symmetry.", "The magnetic order is undecided, since the lowest states are too close to rank with confidence."]}, "run_times": {"this_property": ["r²SCAN single point with electric field gradients (18 atoms, 120 k-points, spin-polarised, 800 eV cutoff): 2.3 min on 16 vCPUs (Intel Xeon)."]}}